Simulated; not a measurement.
{"formula": "CuCrS2", "space_group": "R3m", "property": "surface energy and band edges", "of": {"face": "(1 0 -1 1)", "terminations": ["S, with Cu at 0.36 Å beneath it as cut", "S, with Cr at 0.76 Å beneath it as cut"]}, "method": {"name": "r²SCAN on a slab", "program": "dft"}, "notes": ["The cut breaks 9.2 Cr–S (2.38 to 2.50 Å) and 4.6 Cu–S (2.37 Å) bonds per nm², for the two new faces together.", "The slab's two sides differ, so its energy and stress are their means, and any pair of numbers is in the order of the terminations.", "The slab is bare and stoichiometric. A learned potential (PET-OMat) chose its cut.", "The remaining notes are on the crystal's structure and ground state.", "r²SCAN can choose the wrong magnetic order, or give one to a crystal that really has none."], "caution": "Some of these results are doubtful; see the notes after them.", "structure": {"cell": {"a": 3.512, "c": 18.345}, "sites": [["Cu", "3a", 0, 0, 0], ["Cr", "3a", 0, 0, 0.1466], ["S", "3a", 0, 0, 0.4007], ["S", "3a", 0, 0, 0.8807]], "relaxed_in": "r²SCAN", "starting_structure": "a measured one from the Crystallography Open Database", "slab": {"atoms": 48, "thickness_A": 18.0, "surface_cell": {"a": 3.51, "b": 12.4, "gamma": 90.0}}}, "values": {"mean_surface_energy_J_per_m2": null, "ionisation_energy_eV": null, "electron_affinity_eV": null}, "ground_state": {"method": "r²SCAN", "program": "dft", "energy_above_hull_meV_per_atom": 10, "magnetic_order": "antiferromagnetic"}, "notes_on_the_results": {"notes": ["As cut, the slab has an electric field inside, from a polar cut or from charge that passes between its sides, and it wasn't relaxed. Another termination of this face needn't have one. Such a field tilts a slab's levels, and makes its energy depend on its thickness. So its figures are unreliable, and none is given as a value.", "The remaining notes are on the crystal's structure and ground state.", "Learned potentials relaxed some other structures of this formula and put them higher, and DFT didn't calculate them, so one may still be lower.", "Without a U, the gap in r²SCAN of a compound with moments on an open d shell can be several times too narrow."], "on_the_method": {"known_error": "None applies, since it gives no value."}}, "run_times": {"this_property": ["The learned potential PET-OMat, first guess at the structure, which DFT may not use (8 atoms): 8 s on 4 vCPUs (AMD EPYC).", "The learned potential PET-OMat, screening and relaxations of candidate slabs, 5 runs (at most 96 atoms): from 38 s (1 face) to 4.8 min (12 faces) on 16 vCPUs, summing to 10 min.", "r²SCAN single point, 26 runs (spin-polarised): from 17 s (8 atoms, 272 k-points) to 9.2 min (80 atoms, 45 k-points, cell with vacuum) on 16 vCPUs (AMD EPYC), summing to 71 min.", "r²SCAN single point, 4 runs (8 atoms, spin-polarised): from 27 s (224 k-points) to 37 s (300 k-points) on 4 vCPUs (AMD EPYC), summing to 2.1 min.", "r²SCAN relaxation in a fixed cell, 8 runs (spin-polarised, cell with vacuum): from 49 s (48 atoms, 8 k-points, 6 steps) to 7.2 min (72 atoms, 22 k-points, 7 steps) on 16 vCPUs (AMD EPYC), summing to 25 min.", "r²SCAN single point with band energies (72 atoms, 15 k-points, bands at 17 k-points, spin-polarised, cell with vacuum): 3.5 min on 16 vCPUs (AMD EPYC).", "r²SCAN single point with band energies, 2 runs (8 atoms, bands at 1 k-point, spin-polarised): 7 s (64 k-points) and 8 s (128 k-points) on 4 vCPUs (AMD EPYC).", "HSE06 single point with band energies (8 atoms, 64 k-points, bands at 4 k-points, spin-polarised): 29 s on 16 vCPUs (AMD EPYC).", "HSE06 single point, 3 runs (spin-polarised, cell with vacuum): from 5.9 min (48 atoms, 6 k-points) to 18 min (48 atoms, 12 k-points) on 16 vCPUs (AMD EPYC), summing to 38 min.", "Together these used 40 vCPU-hours.", "These runs were for 7 cuts of its faces together."]}}